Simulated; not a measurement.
{"formula": "Rb2CO3", "space_group": "P2_1/c", "property": "relaxed structure and ground state", "method": {"name": "vdW-DF-cx", "program": "VASP 6.6.1", "in_general": "The crystal is relaxed with density functional theory in VASP, a plane-wave PAW code, using vdW-DF-cx, a nonlocal van der Waals functional, with spin. DFT starts from a learned potential's guess (PET-MAD or PET-OMat) where that lies near the starting structure, and from the starting structure too where the guess goes far. A few collinear magnetic orders are tried wherever a moment survives, and the relaxation keeps the starting symmetry unless such an order lowers it. All this is at 0 K, for perfectly ordered crystals, without zero-point energy, spin–orbit coupling or a Hubbard U. VASP gives the energies, forces and stresses, and our own optimiser moves the atoms and the cell, with the stress corrected for the finite cutoff."}, "structure": {"cell": {"a": 5.864, "b": 10.055, "c": 7.329, "beta": 98.82}, "sites": [["Rb", "4e", 0.2364, 0.2269, 0.4717], ["Rb", "4e", 0.2603, 0.582, 0.3066], ["C", "4e", 0.2533, 0.5822, 0.7427], ["O", "4e", 0.0924, 0.6328, 0.8251], ["O", "4e", 0.2364, 0.0398, 0.1817], ["O", "4e", 0.432, 0.6532, 0.7175]], "relaxed_in": "vdW-DF-cx", "starting_structure": "a measured one from the Crystallography Open Database", "before_relaxation": {"space_group": "P2_1/c", "cell": {"a": 5.875, "b": 10.129, "c": 7.307, "beta": 97.29}, "sites": [["Rb", "4e", 0.2386, 0.2344, 0.4765], ["Rb", "4e", 0.2568, 0.5824, 0.2965], ["C", "4e", 0.2623, 0.5824, 0.7557], ["O", "4e", 0.1015, 0.6343, 0.8344], ["O", "4e", 0.2449, 0.0373, 0.1994], ["O", "4e", 0.4406, 0.6501, 0.7333]]}}, "values": {"volume_Å3_per_atom": 17.79, "density_g_per_cm3": 3.59, "formation_energy_eV_per_atom": -1.842, "band_gap_eV": 3.8, "least_direct_gap_eV": 3.8, "magnetic_order": "none"}, "measured": ["Measured at an unlisted temperature: a = 5.875 Å, b = 10.129 Å, c = 7.307 Å and β = 97.29° (Chemistry - A European Journal 11, 1119, 2005; COD 1536449). The relaxed volume is 1.0% smaller. In the measured cell, the relaxed fractional coordinates put every atom within 0.14 Å of its measured place."], "notes_on_the_results": {"notes": ["Relaxed Rb₂CO₃: space group P2_1/c, 24 atoms in the primitive cell, 17.79 Å³ per atom, 3.59 g/cm³", "Neighbours: Rb1 has 6 O at 2.78 to 3.03 Å [RbO₆ octahedron, angles 81 to 110°]. Rb2 has 9 O (8 at 2.96 to 3.11 and 1 at 3.55 Å) and 4 C at 3.20 to 3.41 Å [1 more O at 4.10 Å]. C has 3 O at 1.30 Å and 1 Rb at 3.20 Å. O1 has 1 C at 1.30 Å and 5 Rb (4 at 2.78 to 3.04 and 1 at 3.55 Å). O2 has 1 C at 1.30 Å and 5 Rb at 2.81 to 3.03 Å. O3 has 1 C at 1.30 Å and 5 Rb at 2.83 to 3.11 Å. The shortest Rb–Rb distance is 3.60 Å.", "DFT ends in this structure both from the starting structure and from a learned potential's guess.", "Formation energy: −1.842 eV per atom, from bcc Rb (space group Im-3m), graphite (space group P6_3/mmc) and O₂ molecules.", "Magnetism: no moments survive from a start with parallel spins.", "Band gap (vdW-DF-cx): 3.80 eV, direct, at Γ. The valence bands are as high at the zone-boundary point k = (0, 0, 0.5), to within 0.01 eV. Here k is in the reciprocal axes of the conventional cell."]}, "run_times": {"this_calculation": ["VASP, vdW-DF-cx single point, 3 runs (24 atoms): from 1.9 min (12 k-points, spin-polarised, light settings) to 9.8 min (48 k-points) on 32 vCPUs (AMD EPYC), summing to 14 min.", "The learned potential PET-OMat, finite-difference Hessian to precondition DFT's relaxation, 2 runs (24 atoms): 10 s each on 4 vCPUs (Intel Xeon).", "VASP, vdW-DF-cx relaxation, 2 runs (24 atoms): 5.7 min (12 k-points, 6 steps) and 9.5 min (8 k-points, 7 steps) on 32 vCPUs (AMD EPYC).", "VASP, vdW-DF-cx single point with band energies (24 atoms, 24 k-points, bands at 102 k-points): 11 min on 32 vCPUs (AMD EPYC).", "Together these used 21 vCPU-hours."]}}